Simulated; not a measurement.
{"formula": "SrRh2As2", "space_group": "I4/mmm", "property": "electron–phonon coupling and superconductivity", "method": {"name": "Harmonic phonons and their coupling to the electrons by linear response in r²SCAN, without spin–orbit coupling, and then the isotropic Eliashberg equations, with an assumed μ* of 0.13, the conventional value (arXiv:cond-mat/9604124), which we take at the phonons' root mean square energy", "program": "dft", "known_error": "In our tests on 39 superconductors it gave 0.3 to 5.5 times the measured transition temperature, and typically 1.3 times, on 20 its λ was typically 1.5 times the value inferred from experiment, and a few metals that hardly superconduct, or don't, got transitions of up to 12 K."}, "notes": ["The mesh of phonons stands for a supercell 11 Å wide. The electrons' smearing of 0.4 eV, with which the phonons were calculated, can hide a weak charge-density wave. For the sums over the Fermi surface, the phonons and their coupling were interpolated onto a much denser mesh.", "Our own script gets the gap at 0 K, which is Δ and not 2Δ, from the isotropic transition by Mitrović's fit, the coherence length from that gap, and the penetration depth from λ and the plasma energy, as means over directions for a crystal without defects.", "The remaining notes are on the crystal's structure and ground state.", "A real form can lie above another if it is made at high pressure or temperature. DFT can also misrank two forms, as r²SCAN puts rutile above anatase, and hcp Co above bcc."], "caution": "Some of these results are doubtful; see the notes after them.", "structure": {"cell": {"a": 4.044, "c": 12.202}, "sites": [["Sr", "2a", 0, 0, 0], ["Rh", "4d", 0, 0.5, 0.25], ["As", "4e", 0, 0, 0.3629]], "relaxed_in": "r²SCAN", "starting_structure": "a calculated one from the Materials Project"}, "values": {"electron_phonon_coupling_lambda": 0.7, "lambda_by_the_element_that_moves": {"Sr": 0.09, "Rh": 0.35, "As": 0.26}, "three_lowest_branches_share_of_lambda_percent": 52, "most_strongly_coupled_share_of_the_zone_that_gives_half_of_lambda_percent": 40, "superconducting_temperature_K": 2.8, "superconducting_temperature_at_other_mu_star_K": {"0.10": 3.8, "0.16": 1.9}, "superconducting_temperature_anisotropic_K": 3.2, "superconducting_temperature_by_mcmillans_formula_K": 3.1, "superconducting_temperature_by_allen_and_dynes_formula_K": 3.3, "superconducting_gap_meV": 0.43, "gap_spread_percent": 66, "london_penetration_depth_nm": 62, "coherence_length_nm": 140, "sommerfeld_coefficient_with_phonon_enhancement_mJ_per_K2_per_mol_of_formula_units": 12, "states_of_both_spins_at_fermi_level_per_eV_per_atom": 0.59, "plasma_energy_eV": 4.2, "root_mean_square_fermi_speed_1e6_m_per_s": 0.47, "coupling_weighted_logarithmic_mean_phonon_energy_meV": 10, "coupling_weighted_root_mean_square_phonon_energy_meV": 14, "lambda_times_mean_square_phonon_energy_meV2": 140, "phonon_energy_below_which_half_of_lambda_lies_meV": 10, "highest_phonon_energy_meV": 32}, "ground_state": {"method": "r²SCAN", "program": "dft", "energy_above_hull_meV_per_atom": 8, "magnetic_order": "none"}, "notes_on_the_results": {"notes": ["The anisotropic transition temperature is from equations that let the gap vary over the Fermi surface, and follow the density of states away from the Fermi level. At a quarter of that temperature, the middle 90% of the states at the Fermi level have gaps of 0.31 to 0.61 meV, a spread of 66% of their mean.", "With an eighth of the points on the mesh for the Fermi surface, λ comes out within 1%, and the transition within 0.1 K. The full mesh's density of states is within 3% of the converged one. The phonons' own mesh wasn't refined. At q = (0.5, 0, 0.5) in the reciprocal axes of the cell that is given, where a distortion would double the primitive cell, the phonons are merely interpolated, so an instability there could be missed.", "The remaining notes are on the crystal's structure and ground state.", "The crystal lies 8 meV per atom above another structure of this formula, one from our own calculations in space group P2_1/c."]}, "run_times": {"this_property": ["r²SCAN single point, 2 runs (5 atoms): 5 s (100 k-points) and 10 s (864 k-points) on 4 vCPUs (AMD EPYC).", "r²SCAN relaxation (5 atoms, 400 k-points, 5 steps): 12 s on 4 vCPUs (AMD EPYC).", "r²SCAN DFPT electron–phonon coupling with its ground state, Boltzmann resistivity and Eliashberg equations (5 atoms, 432 k-points, 16-point q-mesh, 8,192-point fine k- and q-mesh): 37 min on 60 vCPUs (Intel Xeon).", "Together these used 38 vCPU-hours."]}}